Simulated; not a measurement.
{"series": "A free film of a compound in the phase polar orthorhombic (Pca2₁) with (001) faces, 6 layers of cations thick, at -3% biaxial strain, with 1 × (OH⁻ added on the polarisation's positive face and H⁺ added on its negative one) in the cell", "what_changes": "the compound", "about": "These values are gathered from the members' own records, and the series may have further members that aren't given here. A pair of members is compared in the methods that have both. The methods disagree on it if two put it in opposite orders, each by more than any stated margin, and it's otherwise too close to tell if one is within that margin. Signs are counted likewise. A percentage is null where the mean size is within the margin. Agreement between methods doesn't show that they're right.", "quantities": [{"quantity": "the mean surface energy of its two faces, against free H2O at 0 K, in J/m²", "methods_and_checks": ["Single points, in VASP unless another code is named, on r²SCAN+rVV10 structures that the learned potential PET-MAD searched, at 0 K with static nuclei. One-shot HSE06 is HSE06's energy and levels on r²SCAN+rVV10's orbitals, without self-consistency. It hasn't been checked against measurements. A search with twice the effort, from another seed, found a lower form, by over 0.02 J/m², in 3 of 34 films with an ending or moved ions that keep their phase. The largest gain was 0.09 J/m², or 8% of their mean surface energy. The records give the forms so found, but a film with no such start may have missed as much."], "members": [{"member": "HfO2", "r²SCAN+rVV10": 1.574, "r²SCAN": 1.36, "PBEsol": 1.257, "LDA": 1.375, "one-shot HSE06": 1.279, "HSE06": 1.274}, {"member": "ZrO2", "r²SCAN+rVV10": 1.419, "r²SCAN": 1.223, "PBEsol": 1.147, "LDA": 1.263, "one-shot HSE06": 1.174, "HSE06": 1.171}, {"member": "Hf0.5Zr0.5O2", "r²SCAN+rVV10": 1.486, "r²SCAN": 1.281, "PBEsol": 1.195, "LDA": 1.311, "one-shot HSE06": 1.219, "HSE06": 1.215}], "agreement": {"margin": 0.02, "all methods": {"on_each_member's_sign": {"agree": 3, "disagree": 0}, "on_each_pair's_order": {"agree": 3, "disagree": 0}}, "r²SCAN against r²SCAN+rVV10": {"on_each_member's_sign": {"agree": 3, "disagree": 0}, "on_each_pair's_order": {"agree": 3, "disagree": 0}, "mean_difference": -0.205, "mean_absolute_difference_as_percent_of_the_mean_size": 13.7, "mean_absolute_difference_in_changes_between_members_as_percent_of_their_mean_size": 11.6}, "PBEsol against r²SCAN+rVV10": {"on_each_member's_sign": {"agree": 3, "disagree": 0}, "on_each_pair's_order": {"agree": 3, "disagree": 0}, "mean_difference": -0.293, "mean_absolute_difference_as_percent_of_the_mean_size": 19.6, "mean_absolute_difference_in_changes_between_members_as_percent_of_their_mean_size": 29.0}, "LDA against r²SCAN+rVV10": {"on_each_member's_sign": {"agree": 3, "disagree": 0}, "on_each_pair's_order": {"agree": 3, "disagree": 0}, "mean_difference": -0.177, "mean_absolute_difference_as_percent_of_the_mean_size": 11.8, "mean_absolute_difference_in_changes_between_members_as_percent_of_their_mean_size": 27.7}, "one-shot HSE06 against r²SCAN+rVV10": {"on_each_member's_sign": {"agree": 3, "disagree": 0}, "on_each_pair's_order": {"agree": 3, "disagree": 0}, "mean_difference": -0.269, "mean_absolute_difference_as_percent_of_the_mean_size": 18.0, "mean_absolute_difference_in_changes_between_members_as_percent_of_their_mean_size": 32.3}, "HSE06 against r²SCAN+rVV10": {"on_each_member's_sign": {"agree": 3, "disagree": 0}, "on_each_pair's_order": {"agree": 3, "disagree": 0}, "mean_difference": -0.273, "mean_absolute_difference_as_percent_of_the_mean_size": 18.3, "mean_absolute_difference_in_changes_between_members_as_percent_of_their_mean_size": 33.5}}}, {"quantity": "the film's energy over the compound's usual crystal, against free H2O at 0 K, in meV per cation", "methods_and_checks": ["Single points, in VASP unless another code is named, on r²SCAN+rVV10 structures that the learned potential PET-MAD searched, at 0 K with static nuclei. One-shot HSE06 is HSE06's energy and levels on r²SCAN+rVV10's orbitals, without self-consistency. It hasn't been checked against measurements. A search with twice the effort, from another seed, found a lower form, by over 0.02 J/m², in 3 of 34 films with an ending or moved ions that keep their phase. The largest gain was 0.09 J/m², or 8% of their mean surface energy. The records give the forms so found, but a film with no such start may have missed as much."], "members": [{"member": "HfO2", "r²SCAN+rVV10": 549.6, "r²SCAN": 525.4, "PBEsol": 479.4, "LDA": 452.8, "one-shot HSE06": 503.9, "HSE06": 502.7}, {"member": "ZrO2", "r²SCAN+rVV10": 499.1, "r²SCAN": 475.5, "PBEsol": 426.2, "LDA": 404.5, "one-shot HSE06": 453.9, "HSE06": 453.8}, {"member": "Hf0.5Zr0.5O2", "r²SCAN+rVV10": 521.5, "r²SCAN": 497.5, "PBEsol": 450.6, "LDA": 426.2, "one-shot HSE06": 476.4, "HSE06": 475.6}], "agreement": {"margin": 3.0, "all methods": {"on_each_member's_sign": {"agree": 3, "disagree": 0}, "on_each_pair's_order": {"agree": 3, "disagree": 0}}, "r²SCAN against r²SCAN+rVV10": {"on_each_member's_sign": {"agree": 3, "disagree": 0}, "on_each_pair's_order": {"agree": 3, "disagree": 0}, "mean_difference": -23.9, "mean_absolute_difference_as_percent_of_the_mean_size": 4.6, "mean_absolute_difference_in_changes_between_members_as_percent_of_their_mean_size": 1.2}, "PBEsol against r²SCAN+rVV10": {"on_each_member's_sign": {"agree": 3, "disagree": 0}, "on_each_pair's_order": {"agree": 3, "disagree": 0}, "mean_difference": -71.3, "mean_absolute_difference_as_percent_of_the_mean_size": 13.6, "mean_absolute_difference_in_changes_between_members_as_percent_of_their_mean_size": 5.3}, "LDA against r²SCAN+rVV10": {"on_each_member's_sign": {"agree": 3, "disagree": 0}, "on_each_pair's_order": {"agree": 3, "disagree": 0}, "mean_difference": -95.6, "mean_absolute_difference_as_percent_of_the_mean_size": 18.3, "mean_absolute_difference_in_changes_between_members_as_percent_of_their_mean_size": 4.4}, "one-shot HSE06 against r²SCAN+rVV10": {"on_each_member's_sign": {"agree": 3, "disagree": 0}, "on_each_pair's_order": {"agree": 3, "disagree": 0}, "mean_difference": -45.3, "mean_absolute_difference_as_percent_of_the_mean_size": 8.7, "mean_absolute_difference_in_changes_between_members_as_percent_of_their_mean_size": 1.2}, "HSE06 against r²SCAN+rVV10": {"on_each_member's_sign": {"agree": 3, "disagree": 0}, "on_each_pair's_order": {"agree": 3, "disagree": 0}, "mean_difference": -46.0, "mean_absolute_difference_as_percent_of_the_mean_size": 8.8, "mean_absolute_difference_in_changes_between_members_as_percent_of_their_mean_size": 3.2}}}, {"quantity": "the film's gap, in eV", "methods_and_checks": ["Single points, in VASP unless another code is named, on r²SCAN+rVV10 structures that the learned potential PET-MAD searched, at 0 K with static nuclei. One-shot HSE06 is HSE06's energy and levels on r²SCAN+rVV10's orbitals, without self-consistency. The crystals' ionisation energies in HSE06, one-shot or self-consistent, against 9 from photoemission on oxides and GaN: 7% off on average (our mark is 10%), and 3 are too large in size; the changes between them are 71% off (mark 50%), and 24 of 27 go the right way. This missed our marks. A search with twice the effort, from another seed, found a lower form, by over 0.02 J/m², in 3 of 34 films with an ending or moved ions that keep their phase. The largest gain was 0.09 J/m², or 8% of their mean surface energy. The records give the forms so found, but a film with no such start may have missed as much. With hydrogen on the faces, the levels depend on which of several nearly tied arrangements is lowest. In 33 of our first 94 watered films with several forms, those within 0.1 eV of each other differed by over 0.5 eV in the vacuum's step, and by up to 1.9 eV, or 30% of an ionisation energy. One-shot gaps are wider than self-consistent ones by 10% in TiO2, 32% in CeO2, and within 5% of them in our other compounds that had both."], "members": [{"member": "HfO2", "r²SCAN+rVV10": 3.39, "one-shot HSE06": 4.62, "HSE06": 4.59}, {"member": "ZrO2", "r²SCAN+rVV10": 3.04, "one-shot HSE06": 4.3, "HSE06": 4.26}, {"member": "Hf0.5Zr0.5O2", "r²SCAN+rVV10": 3.21, "one-shot HSE06": 4.46, "HSE06": 4.43}], "agreement": {"margin": 0.05, "all methods": {"on_each_member's_sign": {"agree": 3, "disagree": 0}, "on_each_pair's_order": {"agree": 3, "disagree": 0}}, "one-shot HSE06 against r²SCAN+rVV10": {"on_each_member's_sign": {"agree": 3, "disagree": 0}, "on_each_pair's_order": {"agree": 3, "disagree": 0}, "mean_difference": 1.25, "mean_absolute_difference_as_percent_of_the_mean_size": 38.8, "mean_absolute_difference_in_changes_between_members_as_percent_of_their_mean_size": 8.6}, "HSE06 against r²SCAN+rVV10": {"on_each_member's_sign": {"agree": 3, "disagree": 0}, "on_each_pair's_order": {"agree": 3, "disagree": 0}, "mean_difference": 1.21, "mean_absolute_difference_as_percent_of_the_mean_size": 37.8, "mean_absolute_difference_in_changes_between_members_as_percent_of_their_mean_size": 5.7}}}, {"quantity": "the crystal's ionisation energy through the film's faces, as their mean, in eV", "methods_and_checks": ["Single points, in VASP unless another code is named, on r²SCAN+rVV10 structures that the learned potential PET-MAD searched, at 0 K with static nuclei. One-shot HSE06 is HSE06's energy and levels on r²SCAN+rVV10's orbitals, without self-consistency. The crystals' ionisation energies in HSE06, one-shot or self-consistent, against 9 from photoemission on oxides and GaN: 7% off on average (our mark is 10%), and 3 are too large in size; the changes between them are 71% off (mark 50%), and 24 of 27 go the right way. This missed our marks. A search with twice the effort, from another seed, found a lower form, by over 0.02 J/m², in 3 of 34 films with an ending or moved ions that keep their phase. The largest gain was 0.09 J/m², or 8% of their mean surface energy. The records give the forms so found, but a film with no such start may have missed as much. With hydrogen on the faces, the levels depend on which of several nearly tied arrangements is lowest. In 33 of our first 94 watered films with several forms, those within 0.1 eV of each other differed by over 0.5 eV in the vacuum's step, and by up to 1.9 eV, or 30% of an ionisation energy. One-shot gaps are wider than self-consistent ones by 10% in TiO2, 32% in CeO2, and within 5% of them in our other compounds that had both."], "members": [{"member": "HfO2", "r²SCAN+rVV10": 7.03, "one-shot HSE06": 7.78, "HSE06": 7.76}, {"member": "ZrO2", "r²SCAN+rVV10": 6.95, "one-shot HSE06": 7.72, "HSE06": 7.7}, {"member": "Hf0.5Zr0.5O2", "r²SCAN+rVV10": 6.98, "one-shot HSE06": 7.74, "HSE06": 7.72}], "agreement": {"margin": 0.05, "all methods": {"on_each_member's_sign": {"agree": 3, "disagree": 0}, "on_each_pair's_order": {"agree": 1, "disagree": 0, "too_close_to_tell": 2}}, "one-shot HSE06 against r²SCAN+rVV10": {"on_each_member's_sign": {"agree": 3, "disagree": 0}, "on_each_pair's_order": {"agree": 1, "disagree": 0, "too_close_to_tell": 2}, "mean_difference": 0.76, "mean_absolute_difference_as_percent_of_the_mean_size": 10.9, "mean_absolute_difference_in_changes_between_members_as_percent_of_their_mean_size": 25.0}, "HSE06 against r²SCAN+rVV10": {"on_each_member's_sign": {"agree": 3, "disagree": 0}, "on_each_pair's_order": {"agree": 1, "disagree": 0, "too_close_to_tell": 2}, "mean_difference": 0.74, "mean_absolute_difference_as_percent_of_the_mean_size": 10.6, "mean_absolute_difference_in_changes_between_members_as_percent_of_their_mean_size": 25.0}}}, {"quantity": "the mean surface stress, in N/m", "methods_and_checks": ["Single points, in VASP unless another code is named, on r²SCAN+rVV10 structures that the learned potential PET-MAD searched, at 0 K with static nuclei. One-shot HSE06 is HSE06's energy and levels on r²SCAN+rVV10's orbitals, without self-consistency. It hasn't been checked against measurements. A search with twice the effort, from another seed, found a lower form, by over 0.02 J/m², in 3 of 34 films with an ending or moved ions that keep their phase. The largest gain was 0.09 J/m², or 8% of their mean surface energy. The records give the forms so found, but a film with no such start may have missed as much."], "members": [{"member": "HfO2", "r²SCAN+rVV10": 2.11}, {"member": "ZrO2", "r²SCAN+rVV10": 1.94}, {"member": "Hf0.5Zr0.5O2", "r²SCAN+rVV10": 2.01}]}, {"quantity": "the vacuum's level beside the polarisation's negative face, over that beside its positive one, in eV", "methods_and_checks": ["Single points, in VASP unless another code is named, on r²SCAN+rVV10 structures that the learned potential PET-MAD searched, at 0 K with static nuclei. One-shot HSE06 is HSE06's energy and levels on r²SCAN+rVV10's orbitals, without self-consistency. It hasn't been checked against measurements. A search with twice the effort, from another seed, found a lower form, by over 0.02 J/m², in 3 of 34 films with an ending or moved ions that keep their phase. The largest gain was 0.09 J/m², or 8% of their mean surface energy. The records give the forms so found, but a film with no such start may have missed as much. With hydrogen on the faces, the levels depend on which of several nearly tied arrangements is lowest. In 33 of our first 94 watered films with several forms, those within 0.1 eV of each other differed by over 0.5 eV in the vacuum's step, and by up to 1.9 eV, or 30% of an ionisation energy."], "members": [{"member": "HfO2", "r²SCAN+rVV10": 0.6, "r²SCAN": 0.6, "PBEsol": 0.57, "LDA": 0.58}, {"member": "ZrO2", "r²SCAN+rVV10": 0.76, "r²SCAN": 0.77, "PBEsol": 0.72, "LDA": 0.71}, {"member": "Hf0.5Zr0.5O2", "r²SCAN+rVV10": 0.66, "r²SCAN": 0.66, "PBEsol": 0.62, "LDA": 0.62}], "agreement": {"margin": 0.05, "all methods": {"on_each_member's_sign": {"agree": 3, "disagree": 0}, "on_each_pair's_order": {"agree": 2, "disagree": 0, "too_close_to_tell": 1}}, "r²SCAN against r²SCAN+rVV10": {"on_each_member's_sign": {"agree": 3, "disagree": 0}, "on_each_pair's_order": {"agree": 3, "disagree": 0}, "mean_difference": 0.00333, "mean_absolute_difference_as_percent_of_the_mean_size": 0.5, "mean_absolute_difference_in_changes_between_members_as_percent_of_their_mean_size": 6.3}, "PBEsol against r²SCAN+rVV10": {"on_each_member's_sign": {"agree": 3, "disagree": 0}, "on_each_pair's_order": {"agree": 2, "disagree": 0, "too_close_to_tell": 1}, "mean_difference": -0.0367, "mean_absolute_difference_as_percent_of_the_mean_size": 5.4, "mean_absolute_difference_in_changes_between_members_as_percent_of_their_mean_size": 6.3}, "LDA against r²SCAN+rVV10": {"on_each_member's_sign": {"agree": 3, "disagree": 0}, "on_each_pair's_order": {"agree": 2, "disagree": 0, "too_close_to_tell": 1}, "mean_difference": -0.0367, "mean_absolute_difference_as_percent_of_the_mean_size": 5.4, "mean_absolute_difference_in_changes_between_members_as_percent_of_their_mean_size": 18.8}}}, {"quantity": "the polar shift in the film's middle, as a percentage of the crystal's", "methods_and_checks": ["Single points, in VASP unless another code is named, on r²SCAN+rVV10 structures that the learned potential PET-MAD searched, at 0 K with static nuclei. One-shot HSE06 is HSE06's energy and levels on r²SCAN+rVV10's orbitals, without self-consistency. It hasn't been checked against measurements. A search with twice the effort, from another seed, found a lower form, by over 0.02 J/m², in 3 of 34 films with an ending or moved ions that keep their phase. The largest gain was 0.09 J/m², or 8% of their mean surface energy. The records give the forms so found, but a film with no such start may have missed as much. With hydrogen on the faces, the levels depend on which of several nearly tied arrangements is lowest. In 33 of our first 94 watered films with several forms, those within 0.1 eV of each other differed by over 0.5 eV in the vacuum's step, and by up to 1.9 eV, or 30% of an ionisation energy."], "members": [{"member": "HfO2", "r²SCAN+rVV10": 104.0}, {"member": "ZrO2", "r²SCAN+rVV10": 101.0}, {"member": "Hf0.5Zr0.5O2", "r²SCAN+rVV10": 102.0}]}]}